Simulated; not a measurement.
{"formula": "Pd2Cu2AgAu2", "space_group": "C2/m", "property": "Bader charges", "method": {"name": "r²SCAN, with Bader's analysis of the density", "program": "our DFT code", "known_error": "In our tests on over 100 crystals, our DFT code's and VASP's mean charges of an element differed by 0.01 e in the median, and by about 0.3 e at most, in perchlorates, where our DFT code's match a calculation with all the electrons."}, "notes": ["A Bader charge is not an oxidation state: in a salt it's usually smaller, and in an alloy it also counts how the atoms share the space.", "Our own script averages the atoms' charges, and gives any maximum of the density on a bond between two like atoms of a non-metal or metalloid to those atoms.", "Electrons between the atoms, as in an electride, count as an atom's unless the density has a maximum there.", "The values leave out spin–orbit coupling."], "values": {"mean_charges_e": {"Pd": -0.1, "Cu": 0.32, "Ag": 0.16, "Au": -0.3}, "mean_basin_volumes_Å3": {"Pd": 15.8, "Cu": 11.3, "Ag": 15.1, "Au": 18.0}}, "structure": {"cell": {"a": 8.862, "b": 4.01, "c": 5.951, "beta": 95.24}, "sites": [["Pd", "4i", 0.2926, 0, 0.8392], ["Cu", "4i", 0.1357, 0, 0.4294], ["Ag", "2a", 0, 0, 0], ["Au", "4i", 0.413, 0, 0.2971]], "relaxed_in": "r²SCAN", "starting_structure": "a calculated one from the Alexandria database"}, "ground_state": {"method": "r²SCAN", "program": "our DFT code", "energy_above_hull_meV_per_atom": 37, "magnetic_order": "none"}, "run_times": {"this_property": ["Our DFT code, r²SCAN single point with Bader charges (7 atoms, 972 k-points): 17 s on 16 vCPUs (AMD EPYC)."]}}